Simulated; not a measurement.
{"formula": "Li2CdGeS4", "space_group": "Pmn2_1", "property": "relaxed structure and ground state", "method": {"name": "vdW-DF-cx", "program": "VASP 6.6.1", "in_general": "The crystal is relaxed with density functional theory in VASP, a plane-wave PAW code, using vdW-DF-cx, a nonlocal van der Waals functional, with spin. DFT starts from a learned potential's guess (PET-MAD or PET-OMat) where that lies near the starting structure, and from the starting structure too where the guess goes far. A few collinear magnetic orders are tried wherever a moment survives, and the relaxation keeps the starting symmetry unless such an order lowers it. All this is at 0 K, for perfectly ordered crystals, without zero-point energy, spin–orbit coupling or a Hubbard U. VASP gives the energies, forces and stresses, and our own optimiser moves the atoms and the cell, with the stress corrected for the finite cutoff."}, "structure": {"cell": {"a": 7.742, "b": 6.845, "c": 6.394}, "sites": [["Li", "4b", 0.2456, 0.1705, 0], ["Cd", "2a", 0, 0.3523, 0.4984], ["Ge", "2a", 0, 0.6732, 1.0005], ["S", "2a", 0, 0.3631, 0.8965], ["S", "2a", 0, 0.693, 0.3487], ["S", "4b", 0.2305, 0.8331, 0.8785]], "relaxed_in": "vdW-DF-cx", "starting_structure": "a measured one from the Crystallography Open Database", "before_relaxation": {"space_group": "Pmn2_1", "cell": {"a": 7.737, "b": 6.85, "c": 6.369}, "sites": [["Li", "4b", 0.2454, 0.1689, 0], ["Cd", "2a", 0, 0.3525, 0.4947], ["Ge", "2a", 0, 0.6739, 0.9981], ["S", "2a", 0, 0.3659, 0.8947], ["S", "2a", 0, 0.6928, 0.3441], ["S", "4b", 0.2293, 0.8313, 0.8768]]}}, "values": {"volume_Å3_per_atom": 21.18, "density_g_per_cm3": 3.21, "formation_energy_eV_per_atom": -0.879, "band_gap_eV": 2.31, "least_direct_gap_eV": 2.31, "magnetic_order": "none"}, "measured": ["Measured at an unlisted temperature: a = 7.737 Å, b = 6.850 Å and c = 6.369 Å (Lekse et al., Inorganic Chemistry, 2009; COD 4302973). The relaxed volume is 0.4% larger. In the measured cell, the relaxed fractional coordinates put every atom within 0.02 Å of its measured place."], "notes_on_the_results": {"notes": ["Relaxed Li₂CdGeS₄: space group Pmn2_1, 16 atoms in the primitive cell, 21.18 Å³ per atom, 3.21 g/cm³", "Neighbours: Li has 4 S at 2.39 to 2.44 Å [LiS₄ tetrahedron, angles 106 to 113°]. Cd has 4 S (1 at 2.52, 1 at 2.55 and 2 at 2.56 Å) [CdS₄ tetrahedron]. Ge has 4 S (1 at 2.22 and 3 at 2.23 Å) [GeS₄ tetrahedron]. S1 has 1 Ge at 2.22 Å, 2 Li at 2.41 Å and 1 Cd at 2.55 Å. S2 has 1 Ge at 2.23 Å, 2 Li at 2.39 Å and 1 Cd at 2.52 Å. S3 has 1 Ge at 2.23 Å, 2 Li at 2.43 and 2.44 Å and 1 Cd at 2.56 Å. The shortest Li–Li distance is 3.80 Å, Li–Cd 3.81 Å, Cd–Ge 3.87 Å and Li–Ge 3.90 Å.", "Formation energy: −0.879 eV per atom, from bcc Li (space group Im-3m), hcp Cd (space group P6_3/mmc), Ge (space group Fd-3m) and orthorhombic S₈ (space group Fddd).", "Magnetism: no moments survive from a start with parallel spins.", "Band gap (vdW-DF-cx): 2.31 eV, direct, at Γ."]}, "run_times": {"this_calculation": ["VASP, vdW-DF-cx single point, 2 runs (16 atoms): 41 s (3×3×3 k-mesh, spin-polarised, light settings) and 51 s (72 k-points) on 32 vCPUs (AMD EPYC).", "The learned potential PET-OMat, finite-difference Hessian to precondition DFT's relaxation (16 atoms): 10 s on 4 vCPUs (AMD EPYC).", "VASP, vdW-DF-cx relaxation (16 atoms, 3×3×3 k-mesh, 3 steps): 60 s on 32 vCPUs (AMD EPYC).", "VASP, vdW-DF-cx single point with band energies (16 atoms, 36 k-points, bands at 59 k-points): 93 s on 32 vCPUs (AMD EPYC).", "Together these used 2.2 vCPU-hours."]}}